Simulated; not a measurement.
{"formula": "Y3IrPd2Al3", "space_group": "P-62m", "property": "optical response and colour of a metal", "method": {"name": "r²SCAN", "program": "dft", "known_error": "In our tests on 21 metals, its reflectance near 633 nm missed the measured one by 4 percentage points in the median, but by 19 to 28 in copper, TiN and AuAl₂, and in an earlier test by 38 in VN."}, "notes": ["The spectrum is that of independent particles, without local fields or spin–orbit coupling. The free electrons' damping isn't calculated, but taken as 0.1 eV. The transitions between bands are smeared by 0.1 eV, and their lifetimes, which would smooth peaks and dips, are left out.", "A reflectance is a flat surface's at normal incidence, and the colour is that of its mirror reflection in daylight. They and ε are means over polarisations. The film is free-standing and has that mean ε, and the sunlight is AM1.5G. The sphere is far smaller than the wavelength, and a value for a range is a mean over photon energy. The dip is the lowest clear local minimum from 390 to 750 nm, and its place is only rough.", "The lowest plasmon is taken as the first energy at which ε₁ rises through zero with an ε₂ under 2, or under 5 if that zero is sharp. The strongest peak of energy loss can lie far higher. Over 8 eV ε₁ often grazes zero, so the plasmon can be many eV wide, and another zero could have counted. Its energy hasn't been tested against measurement."], "values": {"unscreened_plasma_energy_of_free_electrons_eV": 3.43, "least_unscreened_plasma_energy_over_polarisations_eV": 2.78, "polarisation_of_plasmon_and_onset": "along c", "lowest_plasmon_eV": 13.79, "interband_onset_eV": null, "reflectance_percent": {"450 nm": 41, "550 nm": 48, "633 nm": 50, "650 nm": 51}, "permittivity_at_633_nm": {"ε1": -1.2, "ε2": 14}, "dip_in_reflectance": {"wavelength_nm": 410, "reflectance_percent": 39}, "interband_ε2": {"0.5 eV": 89, "0.75 eV": 61, "1 eV": 33, "1.25 eV": 22, "1.5 eV": 15, "2 eV": 13, "3 eV": 9.8, "5 eV": 8.8}, "plasmonic_quality_−ε1/ε2_at_633_nm": 0.09, "colour_CIELAB": {"L*": 75, "a*": -1, "b*": 7, "C*": 7}, "sunlight_absorbed_by_an_opaque_piece_percent": 42, "daylight_through_a_10_nm_film_percent": 34, "width_of_hyperbolic_range_eV": 0.0, "absorption_of_a_small_sphere_in_water_um2_per_um3": {"400 to 700 nm": 21, "700 to 1350 nm": 7.0}, "mean_interband_ε2_from_800_to_2500_nm": 39}, "structure": {"cell": {"a": 7.024, "c": 4.146}, "sites": [["Y", "3f", 0.412, 0, 0], ["Ir", "1a", 0, 0, 0], ["Pd", "2d", "1/3", "2/3", 0.5], ["Al", "3g", 0.7707, 0, 0.5]], "relaxed_in": "r²SCAN", "starting_structure": "a calculated one from the Open Quantum Materials Database"}, "ground_state": {"method": "r²SCAN", "program": "dft", "energy_above_hull_meV_per_atom": 8, "magnetic_order": "none"}, "notes_on_the_results": {"notes": ["The free electrons' plasma energy is 3.43 eV (2.8 across c and 4.5 along c). The plasmon is given for light polarised along c, where the crystal conducts best. That polarisation's ε₁ first rises through zero at 1.47 eV, but with an ε₂ of 9.1 that is too damped to count as a plasmon. The lowest zero that is sharp, or has little loss, is the plasmon at 13.79 eV.", "Up to 8 eV, the mean ε₂ of the transitions between bands has local peaks of 12 at 3.5 eV and 8.7 at 5.0 eV. For light polarised along c, the ε₂ of the transitions between bands is already over 1 at 0.3 eV, the lowest energy that is looked at, so no onset is given. A clear window, in which it stays under 1 just above the plasmon, is looked for only where the plasmon lies under 5 eV.", "At 633 nm, by axis, ε is −2.7 + 12i across c and 1.8 + 18i along c.", "Between 0.5 and 5 eV, a small sphere of it in water absorbs with its most prominent peak at 4.36 eV, where its cross-section for each volume is 63 μm² per μm³ and ε is −1.3 + 5.9i for the polarisation that absorbs most. The sphere's plasmon needs ε₁ near −3.5 and a small ε₂.", "From 1.48 eV to 2.43 eV, ε₁ is negative for one polarisation and positive for another, and that is the widest of several such stretches. But to count as hyperbolic it has to be larger in size than ε₂ in both, and no such range is 0.05 eV wide. Within that stretch it comes nearest at 1.76 eV, where ε is −6.6 + 13i across c and 6.5 + 14i along c."]}, "run_times": {"this_property": ["r²SCAN single point with independent-particle optics (9 atoms, 396 k-points, 132 bands, k·p interpolation between the k-points): 96 s on 4 vCPUs (AMD EPYC)."]}}